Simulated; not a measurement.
{"material": "amorphous In₈₀Al₁₁Sn₉ oxide", "nominal_atomic_percent": {"Al": 4.32, "In": 31.43, "O": 60.71, "Sn": 3.54}, "how_its_cells_were_made": "The learned potential PET-MAD-S 1.6 cooled 6 melts of about 100 atoms (starting temperature 3300 to 3600 K) at 72 to 78 K/ps, with its pressure corrected to DFT's, to 45% of their starting temperature, and then to 300 K in a few ps. VASP, in r²SCAN+rVV10 without spin, then relaxed each glass's atoms and volume at 0 K. Springs kept the hot anions from pairing. So fast a quench leaves more disorder than a real glass has, and the composition may really crystallise or unmix.", "cell": "Number 4 of 6. One cell's values scatter about the glass's.", "atoms_in_the_cell": {"Al": 5, "In": 31, "O": 60, "Sn": 3}, "structure": {"method": "A learned potential's quench, last relaxed in r²SCAN+rVV10 by our DFT code.", "cubic_cell_side_angstrom": 10.945, "positions_angstrom": {"Al": [[3.14, 3.8, 2.65], [3.79, 8.27, 3.75], [1.49, 9.2, 8.14], [4.3, 0.1, 8.21], [10.68, 2.52, 7.92]], "In": [[9.35, 6.92, 5.76], [6.23, 0.99, 6.29], [5.92, 9.46, 1.87], [4.04, 7.04, 8.95], [2.02, 4.05, 10.3], [6.15, 8.21, 6.67], [8.12, 1.49, 1.56], [3.98, 5.67, 5.47], [9.25, 10.51, 7.23], [4.01, 6.22, 1.11], [4.68, 3.42, 8.83], [0.64, 2.13, 2.0], [4.67, 1.35, 0.46], [1.38, 5.9, 7.7], [6.59, 4.33, 0.93], [0.91, 7.43, 0.17], [7.78, 2.37, 9.35], [9.97, 10.26, 10.25], [6.88, 9.95, 9.64], [6.93, 6.24, 9.06], [9.15, 2.5, 4.86], [1.04, 7.38, 4.12], [9.58, 4.96, 2.95], [1.83, 2.99, 5.41], [1.18, 10.49, 5.25], [3.5, 0.66, 3.66], [1.52, 1.07, 9.59], [8.56, 7.39, 0.99], [7.27, 4.65, 6.41], [0.38, 9.89, 2.13], [6.47, 6.77, 3.53]], "O": [[2.57, 1.06, 5.53], [9.48, 3.59, 8.64], [4.91, 4.46, 2.3], [5.58, 5.74, 10.64], [3.02, 6.55, 3.85], [2.59, 10.61, 8.38], [1.48, 8.11, 2.11], [2.31, 4.74, 6.33], [5.32, 10.16, 7.02], [2.44, 8.92, 4.75], [8.61, 6.16, 10.17], [9.95, 6.84, 3.73], [10.08, 8.75, 0.81], [2.42, 7.74, 7.83], [8.41, 3.42, 0.24], [5.22, 7.87, 4.86], [3.2, 2.2, 10.18], [5.01, 10.84, 9.83], [5.91, 2.77, 10.48], [3.81, 3.63, 4.43], [5.02, 6.28, 7.17], [0.3, 3.18, 0.18], [10.79, 2.41, 6.15], [10.67, 9.34, 4.18], [0.67, 9.02, 9.66], [5.93, 8.1, 8.79], [8.64, 0.47, 5.32], [7.1, 2.78, 5.52], [7.02, 8.66, 0.34], [4.96, 7.55, 2.32], [8.69, 9.32, 8.83], [3.33, 4.98, 8.98], [7.69, 5.81, 2.15], [10.47, 0.88, 8.63], [3.47, 2.08, 2.09], [7.53, 8.6, 3.06], [1.3, 0.49, 3.21], [1.32, 2.93, 8.48], [4.7, 1.75, 7.62], [3.0, 7.39, 10.7], [9.25, 0.02, 2.5], [8.23, 8.84, 5.82], [1.47, 3.51, 3.37], [7.76, 6.57, 7.06], [8.27, 0.62, 10.59], [7.6, 0.88, 7.89], [9.75, 2.82, 2.87], [0.29, 9.77, 6.95], [10.34, 5.82, 1.14], [4.13, 9.83, 2.88], [6.67, 4.13, 8.33], [0.58, 0.43, 0.48], [2.56, 4.76, 1.24], [9.0, 4.69, 5.1], [0.59, 5.69, 9.64], [6.02, 5.12, 4.76], [0.36, 6.82, 6.16], [5.4, 1.23, 4.37], [6.19, 0.53, 1.59], [7.16, 3.03, 2.6]], "Sn": [[5.73, 3.2, 3.92], [9.91, 4.62, 10.45], [8.74, 9.82, 4.07]]}}, "density": {"method": "The volume that VASP's r²SCAN+rVV10 gave after the learned potential's quench.", "known_error": "It was 4% from the measured density (root mean square) in 45 oxide glasses and dense films.", "g_per_cm3": 6.34}, "thermal_conductivity": {"method": "Calculated by the harmonic theory of Allen and Feldman, in r²SCAN+rVV10 without spin, by our plane-wave PAW DFT code. That relaxed the cell's atoms again at its volume, to 0.003 eV/Å, and found its force constants by perturbation theory, at 500 eV and Γ. They were interpolated to 4×4×4 wavevectors, with the long-ranged forces of the Born charges. A mode's diffusivity sums its couplings to the others by the heat flux, and we gave that sum's delta function a Gaussian's standard deviation of 1.1 meV, which is four spacings of the lower half of the modes. The modes have Bose–Einstein statistics, and the structure is frozen at every temperature. Anharmonicity, the long free paths of sound waves, any electrons' heat and a film's interfaces are left out.", "known_error": "It usually reads low, and it failed its check on films. For about 55 bulk oxide glasses at room temperature, it gave a median 0.8 of the measured value, and 0.65 to 1.1 for eight in ten. About a quarter of those were measured as diffusivities, which we multiplied by our own heat capacities. For 19 oxide and nitride films the median was 0.8 too, but that range was 0.5 to 1.6, and it predicted the changes between one laboratory's films no better than assuming none. In–Zn and In–Ga–Zn oxides read 0.45 to 0.75, and no oxide of Hf or Zr could be checked. Other temperatures are nearly unchecked, and the cold values can be much lower still, as Si₃N₄'s was at 100 K.", "at_300_k_w_per_m_k": 0.743, "along_x_y_and_z_at_300_k_w_per_m_k": [0.76, 0.724, 0.745], "by_temperature_w_per_m_k": {"100 K": 0.413, "150 K": 0.542, "200 K": 0.634, "250 K": 0.698, "300 K": 0.743, "400 K": 0.797, "500 K": 0.827, "600 K": 0.844}}, "dielectric_response": {"method": "Perturbation theory in r²SCAN+rVV10 by our DFT code, on a shifted 2×2×2 mesh, with the ions' part from the harmonic modes at Γ. One soft mode can dominate that part in a cell.", "known_error": "These weren't themselves checked against measurements. In 356 oxide cells both constants were a median 2% above those of a method in VASP, whose static constant erred by about 25% against measured oxides. That one was 1.6 to 1.8 times too high for five of nine films with much La or Zr, and only 0.4 to 0.6 of the four highest measured constants, those of Nb₂O₅, SrTa₂O₆, LaLuO₃ and a bismuth borate.", "electronic_dielectric_constant": 4.21, "static_dielectric_constant": 13.4, "mean_born_charges_e": {"Al": 2.81, "In": 3.22, "O": -2.09, "Sn": 3.91}}, "run_times": ["r²SCAN+rVV10 relaxation, perturbation theory with a field and Allen–Feldman sums in our DFT code (99 atoms): 752 s on 16 vCPUs (AMD EPYC)."]}